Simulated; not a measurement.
{"formula": "SrMgV(PO4)2", "space_group": "P-1", "property": "band gap", "method": {"name": "HSE06, without phonons or spin–orbit coupling", "program": "dft", "known_error": "In our tests on seven magnetic oxides of Ti or V, HSE06's gap was 0.9 to 2.2 eV wider than the measured one."}, "notes": ["Whether the gap is direct is judged in the zone of the magnetic cell, which is twice as large as the crystal's primitive cell and folds its bands.", "Excitations within a partly filled d shell can absorb light far below this gap.", "The remaining notes are on the crystal's structure and ground state.", "r²SCAN+U can choose the wrong magnetic order, or give one to a crystal that really has none."], "values": {"band_gap_eV": 3.77, "gap_type": "indirect, but nearly direct", "least_direct_gap_eV": 3.78, "sizes_of_the_largest_moments_within_atomic_spheres_μB": {"V": 2.21}}, "structure": {"cell": {"a": 5.507, "b": 6.86, "c": 9.312, "alpha": 111.23, "beta": 101.26, "gamma": 97.72}, "sites": [["Sr", "2i", 0.2585, 0.2999, 0.053], ["Mg", "2i", 0.0037, 0.1062, 0.3403], ["V", "2i", 0.3591, 0.6426, 0.4393], ["P", "2i", 0.1556, 0.4753, 0.6992], ["P", "2i", 0.385, 0.9236, 0.237], ["O", "2i", 0.0023, 0.2491, 0.5732], ["O", "2i", 0.0395, 0.3778, 0.3007], ["O", "2i", 0.1644, 0.9527, 0.1205], ["O", "2i", 0.2532, 0.4892, 0.8664], ["O", "2i", 0.3326, 0.6955, 0.2299], ["O", "2i", 0.3547, 0.0237, 0.7946], ["O", "2i", 0.3691, 0.0845, 0.4011], ["O", "2i", 0.3791, 0.5518, 0.6394]], "relaxed_in": "r²SCAN+U (U = 1 eV on V)", "starting_structure": "a calculated one from the Materials Project"}, "ground_state": {"method": "r²SCAN+U", "program": "dft", "energy_above_hull_meV_per_atom": 18, "band_gap_eV": 2.86, "magnetic_order": "antiferromagnetic"}, "run_times": {"this_property": ["HSE06 single point with band energies (52 atoms, 18 k-points, bands at 6 k-points, spin-polarised): 1.8 min on 32 vCPUs (AMD EPYC)."]}}